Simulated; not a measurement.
{"formula": "Ca2Ag3Au2", "space_group": "C2/m", "property": "optical response and colour of a metal", "method": {"name": "r²SCAN", "program": "dft", "known_error": "In our tests on 21 metals, its reflectance near 633 nm missed the measured one by 4 percentage points in the median, but by 19 to 28 in copper, TiN and AuAl₂, and in an earlier test by 38 in VN."}, "notes": ["The spectrum is that of independent particles, without local fields or spin–orbit coupling. The free electrons' damping isn't calculated, but taken as 0.1 eV. The transitions between bands are smeared by 0.1 eV, and their lifetimes, which would smooth peaks and dips, are left out.", "A reflectance is a flat surface's at normal incidence, and the colour is that of its mirror reflection in daylight. They and ε are means over polarisations. The film is free-standing and has that mean ε, and the sunlight is AM1.5G. The sphere is far smaller than the wavelength, and a value for a range is a mean over photon energy.", "r²SCAN puts the filled d bands of Ag and Au too high, so any transitions from them begin too low, in a true metal by some tenths of an eV.", "The lowest plasmon is taken as the first energy at which ε₁ rises through zero with an ε₂ under 2, or under 5 if that zero is sharp. The strongest peak of energy loss can lie far higher. Over 8 eV ε₁ often grazes zero, so the plasmon can be many eV wide, and another zero could have counted. Its energy hasn't been tested against measurement."], "structure": {"cell": {"a": 10.273, "b": 4.106, "c": 7.267, "beta": 95.61}, "sites": [["Ca", "4i", 0.3816, 0, 0.6745], ["Ag", "2a", 0, 0, 0], ["Ag", "4i", 0.3096, 0, 0.1088], ["Au", "4i", 0.0953, 0, 0.6486]], "relaxed_in": "r²SCAN", "starting_structure": "a calculated one from the Alexandria database"}, "values": {"unscreened_plasma_energy_of_free_electrons_eV": 5.11, "least_unscreened_plasma_energy_over_polarisations_eV": 4.91, "polarisation_of_plasmon_and_onset": "in the direction in which the crystal conducts best", "lowest_plasmon_eV": 8.24, "interband_onset_eV": null, "reflectance_percent": {"450 nm": 59, "550 nm": 62, "633 nm": 63, "650 nm": 65}, "permittivity_at_633_nm": {"ε1": -8.2, "ε2": 9.4}, "interband_ε2": {"0.5 eV": 68, "0.75 eV": 41, "1 eV": 29, "1.25 eV": 20, "1.5 eV": 14, "2 eV": 9.2, "3 eV": 4.6, "5 eV": 4.6}, "plasmonic_quality_−ε1/ε2_at_633_nm": 0.87, "colour_CIELAB": {"L*": 83, "a*": 0, "b*": 3, "C*": 3}, "sunlight_absorbed_by_an_opaque_piece_percent": 31, "daylight_through_a_10_nm_film_percent": 39, "width_of_hyperbolic_range_eV": 0.0, "absorption_of_a_small_sphere_in_water_um2_per_um3": {"400 to 700 nm": 34, "700 to 1350 nm": 5.3}, "mean_interband_ε2_from_800_to_2500_nm": 32}, "ground_state": {"method": "r²SCAN", "program": "dft", "energy_above_hull_meV_per_atom": 43, "magnetic_order": "none"}, "notes_on_the_results": {"notes": ["The free electrons' plasma energy is 5.11 eV (5.5 at 26° from c, 5.0 at 20° from a and 4.9 along b). The plasmon is given for light polarised in the direction in which the crystal conducts best. That polarisation's ε₁ first rises through zero at 4.67 eV, but with an ε₂ of 4.2 that is too damped to count as a plasmon. With such a loss a zero counts only if its width is under a fifth of its energy, and this one's width is more than that energy. The lowest zero that is sharp, or has little loss, is the plasmon at 8.24 eV.", "Up to 8 eV, the mean ε₂ of the transitions between bands has a local peak of 4.8 at 4.8 eV. For light polarised in the direction in which the crystal conducts best, the ε₂ of the transitions between bands is already over 1 at 0.3 eV, the lowest energy that is looked at, so no onset is given. A clear window, in which it stays under 1 just above the plasmon, is looked for only where the plasmon lies under 5 eV.", "At 633 nm, by axis, ε is −12 + 8.9i at 25° from c, −9.8 + 9.4i along b and −2.4 + 9.9i at 19° from a. Depending on the polarisation, the reflectance runs from 48 to 74%, a contrast of 26 points.", "Between 0.5 and 5 eV, a small sphere of it in water absorbs with its most prominent peak at 3.32 eV, where its cross-section for each volume is 83 μm² per μm³ and ε is −3.5 + 3.5i for the polarisation that absorbs most. The sphere's plasmon needs ε₁ near −3.5 and a small ε₂.", "From 3.50 eV to 6.67 eV, ε₁ is negative for one polarisation and positive for another. But to count as hyperbolic it has to be larger in size than ε₂ in both, and no such range is 0.05 eV wide. Within that stretch it comes nearest at 3.90 eV, where ε is −1.1 + 3.4i at 36° from c and 1.3 + 4.1i at 31° from a.", "The remaining notes are on the crystal's structure and ground state.", "Another structure of this formula, one from Alexandria in space group C2/m too but with its atoms arranged differently, lies 21 meV per atom below the crystal."]}, "run_times": {"this_property": ["r²SCAN single point with independent-particle optics (7 atoms, 432 k-points, 216-point k-mesh for the optics, 113 bands, k·p interpolation between the k-points): 2.3 min on 4 vCPUs (Intel Xeon)."]}}